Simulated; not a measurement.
{"formula": "U2Ni12P7", "space_group": "P-6", "property": "relaxed structure and formation energy", "method": {"name": "r²SCAN", "program": "dft", "known_error": "On compounds of Pa to Cm in our tests, with or without rVV10, it missed over 50 measured formation enthalpies by 0.07 to 0.08 eV per atom and 147 volumes by 2.2% on average. Its competing phases and elements may have used any of our builds. Put on one zero, their energies agreed within 0.13 meV per atom in nine of ten, but about one magnetic run in fifty ended in another state."}, "notes": ["A learned potential took the relaxation's first steps, and DFT finished it. No distortion of lower symmetry was looked for, except any that an order of spins or orbitals brings, so the crystal may be unstable against one.", "The values with spin–orbit coupling rest on a further run, with no atom moved and the spins started along c. All the others leave it out. With Pa to Cm we haven't tested the coupling's effect on the formation energy against measurement, and it can differ much between functionals and between programs.", "The hull is built from a list of measured and predicted phases of these elements, in the same method. Most of those were relaxed by a learned potential and then loosely by DFT, which in a few left the potential's cell as it was.", "In our tests the cohesive energies of 22 transition metals missed by 0.4 eV per atom on average, and a compound carries its elements' errors in proportion.", "In our tests the cohesive energies of Th to Cm missed by up to 1 eV per atom.", "The states at the Fermi level are averaged over about 0.1 eV.", "A label such as U1 counts that element's sites, in the structure's order.", "Our list of phases has no other structure of this formula, so none was compared.", "A partly filled 5f shell has several states in r²SCAN, and a calculation can end in one that is up to 0.1 eV per atom above the lowest, with another gap and another ranking of the magnetic orders. In our tests, r²SCAN's volumes for metals with moments on uranium ran from 4% too small to 7% too large.", "The moments on uranium are the spins alone, without the orbital moment, which opposes the spin and is usually as large or larger. The real moments on uranium, and their order, may be quite different, and in many such metals they vanish.", "Uranium has no stable isotope, so this crystal is radioactive.", "DFT can miss strong correlation in the 5f bands of uranium, so the real states at the Fermi level may be quite different.", "r²SCAN can give a metal moments that are too large, or that the real one lacks, and can choose the wrong order."], "caution": "Some of these results are doubtful; see the notes after them.", "values": {"formation_energy_eV_per_atom": -0.709, "energy_above_hull_meV_per_atom": 9, "cohesive_energy_eV_per_atom": 5.02, "band_gap_eV": 0.0, "states_at_fermi_level_per_eV_per_atom": 0.69, "unenhanced_sommerfeld_coefficient_mJ_per_K2_per_mol_of_atoms": 1.62, "density_g_per_cm3": 8.93, "volume_Å3_per_atom": 12.37, "magnetic_order": "antiferromagnetic", "kind_of_order_is_decided_in_this_method": false, "net_moment_μB_per_formula_unit": 0.0, "formation_energy_with_spin_orbit_eV_per_atom": -0.711, "band_gap_with_spin_orbit_eV": 0.0, "states_at_fermi_level_with_spin_orbit_per_eV_per_atom": 0.72, "dimensions_of_bonding": 3, "is_polar": false, "nearest_neighbours_Å": {"Ni–P": 2.14, "U–P": 2.88}, "neighbours": {"U1": "6 P at 2.90 Å, 12 Ni (6 at 3.01, 3 at 3.09 and 3 at 3.21 Å) and 2 U at 3.67 Å [UP₆ trigonal prism; 3 more P at 3.72 Å]", "U2": "6 P at 2.88 Å, 9 Ni (6 at 2.95 and 3 at 3.11 Å) and 2 U at 3.67 Å [UP₆ trigonal prism; 3 more P at 3.72 Å]", "Ni1 and Ni3": "4 P at 2.26 to 2.36 Å, 5 Ni at 2.48 to 2.83 Å and 3 U at 2.95 to 3.21 Å [NiP₄ tetrahedron, angles 105 to 116°]", "Ni2": "4 P (1 at 2.14, 1 at 2.20 and 2 at 2.31 Å), 7 Ni at 2.48 to 2.69 Å and 1 U at 3.09 Å [NiP₄ tetrahedron, angles 98 to 114°]", "Ni4": "5 P (1 at 2.27, 2 at 2.48 and 2 at 2.56 Å) and 9 Ni at 2.65 to 2.88 Å", "P1": "9 Ni (3 at 2.14 and 6 at 2.48 Å)", "P2": "7 Ni (5 at 2.20 to 2.27 and 2 at 2.56 Å) and 2 U at 2.88 Å", "P3": "7 Ni (2 at 2.27, 4 at 2.31 and 1 at 2.36 Å) and 2 U at 2.90 Å"}, "lowest_mixture_of_other_formulas": [{"formula": "UNi5P3", "space_group": "Cmcm", "share_of_atoms": 0.857, "formation_energy_eV_per_atom": -0.75, "structure_is_from": "Alexandria"}, {"formula": "Ni2P", "space_group": "Fm-3m", "share_of_atoms": 0.143, "formation_energy_eV_per_atom": -0.524, "structure_is_from": "Alexandria"}], "energy_above_that_mixture_meV_per_atom": 9}, "structure": {"cell": {"a": 9.038, "c": 3.671}, "sites": [["U", "1a", 0, 0, 0], ["U", "1d", "1/3", "2/3", 0.5], ["Ni", "3j", 0.0991, 0.3938, 0], ["Ni", "3j", 0.3943, 0.2114, 0], ["Ni", "3k", 0.0494, 0.7646, 0.5], ["Ni", "3k", 0.5474, 0.1212, 0.5], ["P", "1e", "2/3", "1/3", 0], ["P", "3j", 0.0715, 0.6292, 0], ["P", "3k", 0.2658, 0.0402, 0.5]], "relaxed_in": "r²SCAN", "before_relaxation": {"source": "a calculated one from the Materials Project", "space_group": "P-6", "cell": {"a": 9.016, "c": 3.67}, "sites": [["U", "1a", 0, 0, 0], ["U", "1d", "1/3", "2/3", 0.5], ["Ni", "3j", 0.098, 0.3925, 0], ["Ni", "3j", 0.3936, 0.2125, 0], ["Ni", "3k", 0.0502, 0.7642, 0.5], ["Ni", "3k", 0.5459, 0.1203, 0.5], ["P", "1e", "2/3", "1/3", 0], ["P", "3j", 0.0734, 0.6288, 0], ["P", "3k", 0.2638, 0.041, 0.5]]}}, "notes_on_the_results": {"notes": ["Through its 6 P, each U shares faces with 2 U, edges with 12 Ni, and corners with 18 Ni. Through their 4 P, Ni1 and Ni3 each share edges with 3 U and 5 Ni, and corners with 2 U and 14 Ni (Ni–P–Ni 105 to 147°). Through its 4 P, Ni2 shares edges with 1 U and 7 Ni, and corners with 4 U and 12 Ni (Ni–P–Ni 106 to 147°). Through its 5 P, Ni4 shares edges with 1 U and 11 Ni, and corners with 4 U and 12 Ni (Ni–P–Ni 110 to 141°).", "The formation energy is relative to α-U, ferromagnetic fcc Ni and black P (measured enthalpies usually start from red P or else from white P, which lies higher).", "The Ni₂P in the mixture lies 33 meV per atom below a measured form, which is in space group P-62m (COD 1537576).", "The relaxed crystal is itself among the listed phases, one from the Materials Project, and the Materials Project or the COD lists a sample in its space group.", "The magnetic order is undecided, since a further order might lie lower by a rougher run, and the search that included it couldn't be completed.", "In its magnetic order, a distortion strains the crystal by up to 0.7% and shifts atoms by up to 0.03 Å, which is averaged out in the structure that is given."]}, "run_times": {"relaxation_and_ground_state": ["r²SCAN single point, 6 runs (21 atoms, spin-polarised): from 3.7 min (275 k-points, light settings) to 13 min (504 k-points) on 4 vCPUs (Intel Xeon), summing to 35 min.", "r²SCAN single point, 6 runs (spin-polarised): from 30 min (42 atoms, 198 k-points, light settings) to 2.3 h (42 atoms, 384 k-points) on 32 vCPUs, summing to 5.9 h.", "r²SCAN single point, 2 runs (spin-polarised, light settings): 11 s (21 atoms, 576 k-points) and 70 s (84 atoms, 75 k-points) on one H100 GPU.", "r²SCAN single point, 2 runs (42 atoms, spin-polarised): 19 min (198 k-points, light settings) and 43 min (252 k-points) on 16 vCPUs (AMD EPYC).", "r²SCAN relaxation (21 atoms, 160 k-points, spin-polarised, 8 steps): 18 min on 4 vCPUs (Intel Xeon 6975P-C).", "r²SCAN relaxation, 5 runs (42 atoms, spin-polarised): from 2.0 h (84 k-points, 7 steps) to 4.6 h (384 k-points, 8 steps) on 32 vCPUs, summing to 15 h.", "r²SCAN single point, 2 runs (light settings): 35 s (21 atoms, 275 k-points) and 8.3 min (42 atoms, 150 k-points, spin-polarised) on 4 vCPUs (Intel Xeon).", "r²SCAN single point (84 atoms, 144 k-points, spin-polarised, light settings): 2.2 h on 16 vCPUs (AMD EPYC).", "r²SCAN single point (84 atoms, 192 k-points, spin-polarised): 76 min on 32 vCPUs (Intel Xeon).", "r²SCAN relaxation, with its SCF unconverged, 4 runs (spin-polarised): from 7.6 min (42 atoms, 84 k-points) to 5.8 h (84 atoms, 48 k-points) on 16 vCPUs (AMD EPYC), summing to 6.6 h.", "r²SCAN relaxation, with its SCF unconverged, 2 runs (spin-polarised): 3.1 min (42 atoms, 252 k-points) and 7.4 min (84 atoms, 48 k-points) on one H100 GPU.", "r²SCAN relaxation, with its SCF unconverged (42 atoms, 384 k-points, spin-polarised): 43 min on 32 vCPUs (AMD EPYC).", "r²SCAN relaxation, out of memory (84 atoms, 48 k-points, spin-polarised): 27 s on 32 vCPUs (AMD EPYC).", "r²SCAN single point, with its SCF unconverged (42 atoms, 384 k-points, spin-polarised): 40 min on 32 vCPUs (Intel Xeon).", "r²SCAN single point, with its SCF unconverged, 3 runs (42 atoms, 252 k-points, spin-polarised): 57 min to 2.7 h each on 16 vCPUs (AMD EPYC), summing to 5.0 h.", "r²SCAN single point, out of memory (42 atoms, 252 k-points, spin-polarised): 3 s on 32 vCPUs (AMD EPYC).", "r²SCAN single point with band energies (42 atoms, 252 k-points, bands at 148 k-points, spin-polarised): 76 min on 16 vCPUs (AMD EPYC).", "r²SCAN single point with density of states (42 atoms, 42 k-points, 336-point k-mesh for the density of states, spin-polarised): 16 min on 16 vCPUs (AMD EPYC).", "r²SCAN+SOC single point with density of states (42 atoms, 42 k-points, 336-point k-mesh for the density of states): 3.1 h on 16 vCPUs (AMD EPYC).", "Together these used 1080 vCPU-hours and 12 min of an H100."]}}